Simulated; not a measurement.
{"formula": "LaHf2Ir2", "space_group": "I4/mmm", "property": "phonon-limited electrical resistivity", "method": {"name": "Harmonic phonons and their coupling to the electrons by linear response in r²SCAN, without spin–orbit coupling, and then the Boltzmann equation, whose result our own script scales to the converged plasma energy", "program": "dft", "known_error": "In our tests it gave 0.35 to 1.6 times the measured resistivities of 37 compounds, and typically 0.85 times."}, "notes": ["The mesh of phonons stands for a supercell 11 Å wide. The electrons' smearing of 0.4 eV, with which the phonons were calculated, can hide a weak charge-density wave. For the sums over the Fermi surface, the phonons and their coupling were interpolated onto a much denser mesh.", "The resistivity that is given without an axis is the inverse of the conductivity's mean over directions, the mean free path is a mean too, and the plasma energy a root mean square.", "Spin–orbit coupling is left out, which may matter with Ir.", "In our tests on 20 superconductors, λ in r²SCAN was typically 1.5 times the value inferred from experiment."], "caution": "Some of these results are doubtful; see the notes after them.", "values": {"resistivity_300K_microohm_cm": 42, "resistivity_by_axis_300K_microohm_cm": {"a": 36, "c": 59}, "resistivity_rise_300K_percent_per_K": 0.34, "resistivity_77K_microohm_cm": 8.7, "resistivity_of_8nm_wire_along_best_of_three_axes_300K_microohm_cm": 51, "current_weighted_mean_free_path_300K_nm": 3.9, "drude_lifetime_300K_fs": 8.6, "electronic_thermal_conductivity_by_wiedemann_franz_300K_W_per_m_K": 18, "plasma_energy_eV": 3.7, "plasma_energy_by_axis_eV": {"a": 4.0, "c": 3.1}, "root_mean_square_fermi_speed_1e6_m_per_s": 0.38, "states_of_both_spins_at_fermi_level_per_eV_per_atom": 0.8, "electron_phonon_coupling_lambda": 0.48, "transport_electron_phonon_coupling": 0.49, "phonon_energy_below_which_half_of_the_transport_coupling_lies_meV": 9.3, "phonon_energy_below_which_half_of_the_resistivity_at_77K_lies_meV": 8.2}, "structure": {"cell": {"a": 4.508, "c": 11.029}, "sites": [["La", "2a", 0, 0, 0], ["Hf", "4d", 0, 0.5, 0.25], ["Ir", "4e", 0, 0, 0.3803]], "relaxed_in": "r²SCAN", "starting_structure": "a calculated one from the Open Quantum Materials Database"}, "ground_state": {"method": "r²SCAN", "program": "dft", "energy_above_hull_meV_per_atom": 0, "magnetic_order": "none"}, "notes_on_the_results": {"notes": ["In μΩ cm, the resistivity is 1207 times the transport coupling, λ_tr, over the square of the plasma energy in eV, times 0.98 for how fully 300 K excites the phonons, and times 0.99 for the rest: the current favours the states that scatter least, and the bands change within kT of the Fermi level. The rise with temperature and the value at 77 K are by Ziman's formula, which at 77 K lay 10 to 80% above the full Boltzmann equation in our tests.", "The wire is a square one along a, the best of three directions at right angles, whose walls scatter every electron diffusely. Wires in other directions may differ: in our two tests on cubic metals, they gave up to 7% more in NiAl, and about twice as much in ReO₃.", "The mean free path isn't scaled to the converged plasma energy, and its convergence with the mesh for the Fermi surface wasn't checked. With an eighth of the points on the mesh for the Fermi surface, the resistivity comes out within 1%, and the wire's differs by under 1%. The full mesh's density of states is within 3% of the converged one. The phonons' own mesh wasn't refined. The phonons were calculated directly at none of the wavevectors that would double the primitive cell, so an instability there could be missed."]}, "run_times": {"this_property": ["r²SCAN single point, 2 runs (5 atoms): 3 s (75 k-points) and 10 s (864 k-points) on 4 vCPUs (Intel Xeon 6975P-C).", "r²SCAN relaxation (5 atoms, 400 k-points, 5 steps): 12 s on 4 vCPUs (Intel Xeon 6975P-C).", "r²SCAN DFPT electron–phonon coupling with its ground state, Boltzmann resistivity and Eliashberg equations (5 atoms, 243 k-points, 9-point q-mesh, 4,608-point fine k- and q-mesh): 35 min on 16 vCPUs (AMD EPYC).", "Together these used 9.3 vCPU-hours."]}}